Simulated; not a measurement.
{"formula": "ZnTlSb", "space_group": "Pnma", "property": "Mössbauer parameters", "of": {"nucleus": "121Sb"}, "method": {"name": "r²SCAN+rVV10", "program": "dft", "known_error": "In our tests its isomer shifts missed 16 measured ones by 0.5 mm/s on average, and its quadrupole couplings missed 83 measured ones of various elements, three of them Sb's, by 10% in the median."}, "notes": ["The parameters are for atoms at rest. Velocities are for the γ ray of 37.13 keV. The coupling is eQVzz, for the ground level's tabulated quadrupole moment Q of −543 mb (Stone, IAEA, INDC(NDS)-0833, 2021).", "The isomer shift is against InSb, from the density at the nucleus by a straight line that is fitted to the measured shifts of 16 sites. In our tests that line put InSb itself at +0.47 mm/s, and not at zero. How well it ranks similar crystals hasn't been tested.", "Spin–orbit coupling is left out, which can move the gradients at and beside Tl and Sb. In our tests it moved some heavy elements' by next to nothing, and Bi's in Bi₂Se₃ by over half.", "The remaining notes are on the crystal's structure and ground state.", "With spin–orbit coupling a gap in r²SCAN+rVV10 is usually too narrow, so it needn't be nearer the real one than the gap without."], "caution": "The crystal's structure or ground state is in some doubt; see the notes after the results.", "structure": {"cell": {"a": 8.692, "b": 4.705, "c": 7.427}, "sites": [["Zn", "4c", 0.1577, 0.25, 0.0892], ["Tl", "4c", 0.4841, 0.25, 0.8365], ["Sb", "4c", 0.3262, 0.25, 0.3966]], "relaxed_in": "r²SCAN+rVV10", "starting_structure": "a calculated one, made by putting other elements into a structure from the Materials Project or the Crystallography Open Database and relaxing it with the learned potential PET-OMat"}, "values": {"sites": {"Sb": {"isomer_shift_mm_per_s": -0.13, "quadrupole_coupling_mm_per_s": 0.45, "Vzz_1e21_V_per_m2": -1.03, "asymmetry": 0.37, "Vzz_axis": "towards a neighbouring Zn"}}}, "ground_state": {"method": "r²SCAN+rVV10", "program": "dft", "energy_above_hull_meV_per_atom": 0, "magnetic_order": "none"}, "notes_on_the_results": {"notes": ["By Löwdin's projections, Sb's valence shell holds 1.72 s and 3.98 p electrons, of which the p orbital along the axis of Vzz holds 1.37 electrons, and the two across it 1.31 each on average. These counts move charge from anions to cations, so they compare only between sites with like neighbours, and to about 0.03 electron. In our tests an imbalance of under 0.2 electron followed the gradient poorly. In a few test crystals an s electron was worth about −19 mm/s of shift, and a p electron +1.", "The remaining notes are on the crystal's structure and ground state.", "In r²SCAN+rVV10, a gap as narrow as this crystal's is often half the real one, or less."]}, "run_times": {"this_property": ["r²SCAN+rVV10 single point with electric field gradients (12 atoms, 144 k-points): 61 s on 4 vCPUs (Intel Xeon).", "r²SCAN+rVV10 single point (12 atoms, 144 k-points): 59 s on 4 vCPUs (Intel Xeon).", "Together these used 8.0 vCPU-minutes."]}}